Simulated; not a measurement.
{"formula": "MgZn", "space_group": "Pm-3m", "property": "orbital make-up of the electronic states", "method": {"name": "r²SCAN, with Löwdin's projections of the states", "program": "our DFT code", "known_error": "In our tests on 61 crystals, our DFT code and VASP agreed within 0.05 eV on a centre and 1 point on a share nine times in ten, but another choice of orbitals often changes a share by 10 to 60% of itself, and typically moves a centre by 0.1 eV, or by 0.3 for an early metal's d and 0.7 for a metal's p."}, "notes": ["Our DFT code projects the states on free atoms' orbitals, made orthogonal by Löwdin's method, and our own script averages over energy, so counts and shares are approximate.", "A shell's centre is the mean energy of the middle 80% of its filled states, over all its element's atoms, and its marks are the means around their 10% and 90% points. Its count includes its share of the bonds, so a formally empty shell has one too.", "In our tests against measurement (in arXiv:1505.05245 and arXiv:2007.11150), r²SCAN put the d states of Zn and Cd 1.6 to 3.2 eV too high.", "Energies are from the Fermi level, and states are counted down to −17 eV. A shell may have gaps between its marks, so its centre is a mean and needn't be a level. Weight in a distant band can pull a mark far out, and the centre too.", "Densities of states are of both spins, and are converged to about 5%, except beside narrow peaks and in dips. Those at the Fermi level are averaged over about 0.1 eV, so beside a steep edge they take in its tail."], "caution": "Some of these results are doubtful; see the notes after them.", "structure": {"cell": {"a": 3.262}, "sites": [["Mg", "1a", 0, 0, 0], ["Zn", "1b", 0.5, 0.5, 0.5]], "relaxed_in": "r²SCAN", "starting_structure": "a calculated one from the Alexandria database"}, "values": {"filled_shells": {"Zn 3d": {"electrons_per_atom": 10.0, "centre_eV": -7.73, "lower_mark_eV": -7.9, "upper_mark_eV": -7.5}}, "states_at_the_fermi_level_per_eV_per_atom": 0.29, "mean_states_per_eV_per_atom_in_ranges_from_the_fermi_level": {"−1.5 to 0 eV": 0.29, "−0.3 to 0 eV": 0.29, "0 to 0.3 eV": 0.28, "0 to 1.5 eV": 0.3}, "shares_at_the_fermi_level_percent": {"Zn 3d": 1, "the rest": 99}, "states_at_the_fermi_level_per_eV_per_atom_of_its_element": {"Zn 3d": 0.004}}, "ground_state": {"method": "r²SCAN", "program": "our DFT code", "energy_above_hull_meV_per_atom": 55, "magnetic_order": "none"}, "notes_on_the_results": {"notes": ["Within 1.5 eV of the Fermi level the density of states, per eV and atom and averaged over about 0.1 eV, is highest (0.35) at +0.70 eV. Within 1.5 eV of the Fermi level it is lowest (0.28) at +0.10 eV.", "The rest of the states lies in shells that aren't named, such as most elements' outer s, or in no orbital, as between the atoms. At the Fermi level it is so large that the named shells are a poor description. Most metals' empty p shells aren't projected on, so their neighbours' counts and shares take in part of that weight.", "The remaining notes are on the crystal's structure and ground state.", "The crystal's relaxation began in space group P4/mmm with 2 atoms in the primitive cell, and ended within 0.03 Å of the higher symmetry of space group Pm-3m.", "Another structure of this formula, one built by analogy with a form of MgCo, in space group Fd-3m, lies 53 meV per atom below the crystal."]}, "run_times": {"this_property": ["Our DFT code, r²SCAN single point with density of states (2 atoms, 11×11×11 k-mesh, 20×20×20 k-mesh for the density of states): 11 s on 4 vCPUs (Intel Xeon)."]}}